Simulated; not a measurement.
{"material": "amorphous ZrO₂", "defect": "interstitial Zn", "method": "These results are calculated by density functional theory, in the hybrid HSE06 unless a key names another functional. The film is modelled by 6 periodic cells, with no surface, which were chosen from 12 for a low energy and a wide gap. First the learned potential PET-MAD-S 1.6 quenched them from the melt at about 70 K/ps, with springs to keep hot anions from pairing. r²SCAN then aged each by keeping whichever of over 100 local disturbances lowered it, and r²SCAN+rVV10 relaxed it to zero stress. Plain r²SCAN then relaxed its atoms once more. Each site is a random hollow of a cell. The film only relaxes about the defect, and isn't melted or annealed with it, so an impurity that was there during growth may be bonded otherwise. The search can move the defect by a bond or more, and to another place at each charge. Our plane-wave PAW DFT code relaxed each charge at fixed volume and spin, first in r²SCAN (500 eV) from distorted starts and from the neighbouring charges' structures, and then in HSE06 (450 eV) from the best of those, at Γ. Spin–orbit coupling and zero-point motion are left out. Charged cells have Kumagai and Oba's correction, and vertical levels that of Gake et al., both in our own code, with the film's dielectric constants from perturbation theory in r²SCAN, at Γ in one to three of its cells.", "known_error": "In our tests, mostly on vacancies, H and main-group guests in oxides and nitrides, a site's thermodynamic level in HSE06 moved by 0.05 eV in VASP at the same structures (root mean square), by 0.2 in a cell four times as large, and by 0.2 with 60% more starts, which moved a mean of six sites by 0.1. Most hardly moved, and a few by 1 eV or more. Those starts moved HSE06's vertical levels by 0.4 eV, and formation energies in both HSE06 and r²SCAN by 0.2, apart from two sites in Si₃N₄. Where we compared them, HSE06's gaps of such cells lay from about 1.5 eV under measured ones (SiO₂ and AlN) to about 1 over (Nb₂O₅), so whether a level near an edge is in a real film's gap isn't settled.", "check_against_measurements": "In HSE06, eleven vertical levels in amorphous oxides were 0.9 eV from measured absorption, photoemission and detrapping energies (root mean square), which misses our bar of 0.6, though an absorption also has the attraction that these leave out. The error in a change was 1.2 eV, against 2.1 for predicting none. HSE06's thermodynamic levels in two silicate glasses failed against redox potentials in melts: under 80% of pairs were in order, and changes were worse than predicting none. A melt compensates each charge and these cells don't, and the errors follow the defect's charge, by about 1 eV for each unit.", "definitions": "A level is the Fermi level at which two relaxed charges are equal in energy, whatever barrier lies between them. A vertical level keeps the atoms of its first charge, and has no attraction between electron and hole. Each method's edges are its own highest filled and lowest empty levels of the same cell with nothing added. They can be tail states, and they and the film's own traps can lie on the miscoordinated atoms that a fast quench leaves. U is the level at which a charge gains an electron less that at which it loses one. It is given only at sites where every carrier is on or beside the defect, and the spin on the Zn changes in both steps with no bond between anions made or broken, so its mean needn't be the difference of the mean levels. A carrier counts as spread if under about half of it lies in a sphere of 15 atoms' volume. So small a cell can't hold a shallow, hydrogen-like state. A state with no unpaired electron is spin-restricted. Each method has its own state of each charge, which is the lowest that it found, except that one with a spread carrier has to be 0.7 eV lower to count, and one with a carrier trapped elsewhere 0.5 eV. Charges that weren't tried can be lower, as the film itself can trap further carriers. A bond is any contact within 0.45 Å of the covalent radii's sum that no third atom bridges at over 80°. Formation energies have the Fermi level at the method's own valence edge, and exchange atoms with hcp Zn. They leave out what the glass itself gained, where undoing the defect shows a gain. If the Zn held all the change, its formal valence would be the charge. An atom's spin or share is that in its Voronoi cell.", "charges_tried": ["+2", "+1", "0"], "site": "5 of 6", "place_angstrom": [3.96, 9.67, 6.37], "the_host_cells_atoms_by_number_of_bonds_in_r2scan": {"O": {"2": 2, "3": 42, "4": 27, "5": 1}, "Zr": {"5": 1, "6": 13, "7": 16, "8": 6}}, "structure_before_relaxing_made_from_the_r2scan_host": {"lattice_angstrom": [[11.204, 0.225, 0.148], [0.222, 10.818, -0.21], [0.147, -0.21, 11.094]], "positions_angstrom": {"O1": [10.89, 10.2, 6.5], "O2": [0.36, 4.47, 8.98], "O3": [2.7, 1.7, 4.26], "O4": [1.97, 10.28, 7.81], "O5": [10.08, 2.82, 10.54], "O6": [5.48, 2.83, 4.78], "O7": [5.04, 0.45, 3.21], "O8": [6.17, 8.89, 4.09], "O9": [1.92, 9.09, 10.5], "O10": [4.14, 3.15, 9.76], "O11": [0.84, 1.11, 2.37], "O12": [7.77, 1.85, 2.73], "O13": [2.63, 1.55, 0.39], "O14": [1.19, 3.8, 0.32], "O15": [4.67, 7.08, 9.78], "O16": [3.24, 2.9, 6.46], "O17": [1.28, 7.68, 4.29], "O18": [2.52, 5.21, 7.84], "O19": [7.47, 0.06, 6.06], "O20": [2.7, 5.44, 1.47], "O21": [10.28, 1.81, 4.56], "O22": [6.87, 7.38, 0.7], "O23": [0.3, 4.13, 6.04], "O24": [10.19, 2.56, 7.76], "O25": [10.8, 9.93, 1.43], "O26": [4.38, 7.54, 1.71], "O27": [7.12, 6.85, 3.22], "O28": [11.03, 7.25, 10.78], "O29": [4.79, 0.23, 5.97], "O30": [9.69, 4.94, 4.52], "O31": [9.7, 10.87, 9.05], "O32": [9.7, 5.46, 0.85], "O33": [10.07, 2.91, 2.05], "O34": [9.14, 7.84, 1.9], "O35": [2.51, 10.11, 5.38], "O36": [2.15, 5.13, 4.26], "O37": [9.0, 8.88, 10.55], "O38": [9.23, 0.97, 0.76], "O39": [6.36, 2.26, 7.9], "O40": [8.51, 8.19, 6.68], "O41": [6.8, 10.05, 9.03], "O42": [8.43, 10.26, 3.4], "O43": [9.81, 7.74, 4.38], "O44": [4.18, 0.34, 8.48], "O45": [7.2, 5.64, 5.64], "O46": [0.42, 6.78, 6.59], "O47": [3.89, 7.79, 4.62], "O48": [4.35, 9.53, 10.66], "O49": [1.83, 1.82, 8.64], "O50": [10.95, 10.18, 3.94], "O51": [1.6, 7.66, 1.62], "O52": [2.91, 10.03, 2.82], "O53": [8.48, 4.42, 7.31], "O54": [7.82, 2.66, 5.45], "O55": [4.72, 5.53, 3.45], "O56": [4.66, 5.13, 5.95], "O57": [5.74, 7.42, 6.9], "O58": [7.32, 7.23, 9.29], "O59": [0.99, 1.46, 6.32], "O60": [2.79, 7.69, 7.61], "O61": [0.53, 0.34, 10.2], "O62": [7.14, 1.96, 10.75], "O63": [0.31, 8.46, 8.47], "O64": [6.81, 9.99, 0.74], "O65": [9.6, 6.25, 8.82], "O66": [7.54, 4.67, 2.09], "O67": [2.15, 6.25, 10.26], "O68": [5.98, 4.94, 8.21], "O69": [3.77, 3.03, 2.38], "O70": [11.19, 6.23, 2.79], "O71": [7.97, 4.44, 10.28], "O72": [5.27, 4.54, 0.44], "Zr73": [6.42, 3.89, 6.37], "Zr74": [3.07, 7.94, 0.08], "Zr75": [6.74, 1.24, 4.27], "Zr76": [5.82, 5.89, 1.76], "Zr77": [6.13, 8.51, 10.31], "Zr78": [9.62, 4.12, 9.04], "Zr79": [8.42, 3.24, 0.89], "Zr80": [3.2, 1.03, 2.34], "Zr81": [0.26, 2.06, 0.53], "Zr82": [7.96, 0.06, 10.62], "Zr83": [11.11, 0.8, 8.26], "Zr84": [11.08, 8.49, 2.81], "Zr85": [0.84, 6.49, 8.65], "Zr86": [8.92, 6.85, 10.73], "Zr87": [10.99, 9.47, 10.43], "Zr88": [6.07, 3.49, 9.68], "Zr89": [9.68, 0.8, 2.75], "Zr90": [4.27, 6.28, 7.85], "Zr91": [3.67, 3.69, 4.51], "Zr92": [6.09, 0.3, 7.6], "Zr93": [0.67, 5.75, 0.69], "Zr94": [7.34, 8.83, 2.36], "Zr95": [0.93, 0.61, 4.47], "Zr96": [1.55, 3.49, 7.53], "Zr97": [9.26, 9.5, 5.44], "Zr98": [7.84, 6.55, 7.5], "Zr99": [3.29, 3.73, 0.51], "Zr100": [2.96, 0.88, 6.88], "Zr101": [2.69, -0.08, 9.9], "Zr102": [9.7, 3.31, 5.79], "Zr103": [1.42, 8.63, 6.53], "Zr104": [9.01, 5.92, 2.86], "Zr105": [5.75, 6.85, 4.9], "Zr106": [2.85, 6.77, 3.14], "Zr107": [4.32, 9.78, 4.24], "Zr108": [0.25, 5.83, 4.84], "Zn109": [3.96, 9.67, 6.37]}}, "gap_in_hse06_ev": 5.26, "gap_in_r2scan_ev": 4.09, "levels": [{"charges": "+2/+1", "above_valence_edge_in_hse06_ev": 3.93, "below_conduction_edge_in_hse06_ev": 1.33, "above_valence_edge_in_r2scan_ev": 3.11}, {"charges": "+1/0", "above_valence_edge_in_hse06_ev": 3.3, "below_conduction_edge_in_hse06_ev": 1.96, "above_valence_edge_in_r2scan_ev": 2.47}, {"charges": "+2/0", "above_valence_edge_in_hse06_ev": 3.61, "below_conduction_edge_in_hse06_ev": 1.65, "above_valence_edge_in_r2scan_ev": 2.79}], "vertical_levels": [{"from_charge": "+1", "to_charge": "+2", "above_valence_edge_in_hse06_ev": 1.99, "below_conduction_edge_in_hse06_ev": 3.27}, {"from_charge": "+1", "to_charge": "0", "above_valence_edge_in_hse06_ev": 4.39, "below_conduction_edge_in_hse06_ev": 0.87}, {"from_charge": "0", "to_charge": "+1", "above_valence_edge_in_hse06_ev": 2.19, "below_conduction_edge_in_hse06_ev": 3.07}], "u_by_charge_in_hse06_ev": {"+1": -0.63}, "states_in_hse06": [{"charge": "+2", "unpaired_electrons": 0, "lowest_of_the_charges_tried_at_fermi_levels": "below 3.61 eV", "formation_energy_in_r2scan_ev": -3.87, "correction_included_in_hse06_ev": 0.58, "bonds_of_the_added_Zn": "O at 1.92, O at 1.95, O at 1.98, O at 2.21 Å", "unpaired_electrons_tried_in_either_method": [0], "starts": {"HSE06": 1, "r²SCAN": 7}, "largest_force_ev_per_angstrom": 0.025, "relaxed_positions_of_atoms_that_moved_over_0.15_angstrom": {"O10": [4.13, 4.04, 9.56], "O13": [2.84, 1.64, 0.27], "O15": [4.61, 7.27, 9.56], "O18": [2.28, 5.18, 7.72], "O24": [10.34, 2.57, 7.78], "O39": [6.22, 2.26, 7.96], "O44": [4.17, -0.2, 8.34], "O49": [2.14, 1.76, 8.62], "O60": [2.9, 7.6, 7.44], "O68": [6.14, 4.98, 8.17], "O72": [5.33, 4.37, 0.55], "Zr85": [0.68, 6.42, 8.63], "Zr90": [4.14, 5.79, 7.99], "Zr96": [1.45, 3.37, 7.53], "Zn109": [4.44, 8.66, 7.86]}}, {"charge": "+1", "unpaired_electrons": 1, "carriers": "on or beside the defect", "formation_energy_in_r2scan_ev": -0.77, "correction_included_in_hse06_ev": 0.22, "bonds_of_the_added_Zn": "O at 1.91, O at 1.93, Zr at 2.92 Å", "atoms_with_most_spin": [{"atom": "Zn109", "spin": 0.44}, {"atom": "Zr92", "spin": 0.12, "from_the_added_atom_angstrom": 2.9, "bonds": "O at 2.03, O at 2.04, O at 2.06, O at 2.11, O at 2.13, Zn at 2.92 Å"}], "unpaired_electrons_tried_in_either_method": [1], "starts": {"HSE06": 1, "r²SCAN": 16}, "largest_force_ev_per_angstrom": 0.014, "relaxed_positions_of_atoms_that_moved_over_0.15_angstrom": {"O10": [4.11, 3.91, 9.58], "O13": [2.83, 1.64, 0.32], "O18": [2.3, 5.25, 7.76], "O44": [4.18, 0.51, 8.52], "O48": [4.35, 9.46, 10.51], "O57": [5.72, 7.24, 6.96], "O60": [3.03, 7.66, 7.44], "O72": [5.33, 4.34, 0.54], "Zr85": [0.64, 6.42, 8.64], "Zr90": [4.18, 5.86, 8.02], "Zn109": [4.61, 8.75, 7.41]}}, {"charge": "0", "unpaired_electrons": 0, "carriers": "on or beside the defect", "lowest_of_the_charges_tried_at_fermi_levels": "above 3.61 eV", "formation_energy_in_r2scan_ev": 1.71, "bonds_of_the_added_Zn": "O at 1.97, O at 1.98, Zr at 2.76, Zr at 3.00 Å", "unpaired_electrons_tried_in_either_method": [0, 2], "starts": {"HSE06": 1, "r²SCAN": 20}, "largest_force_ev_per_angstrom": 0.014, "relaxed_positions_of_atoms_that_moved_over_0.15_angstrom": {"O10": [4.08, 3.69, 9.65], "O13": [2.77, 1.61, 0.36], "O18": [2.33, 5.26, 7.78], "O29": [4.84, 0.62, 5.85], "O44": [4.17, 0.64, 8.58], "O52": [2.89, 10.15, 2.95], "O57": [5.74, 7.19, 6.96], "O60": [3.06, 7.69, 7.41], "O63": [0.45, 8.43, 8.51], "O72": [5.33, 4.37, 0.54], "Zr85": [0.64, 6.41, 8.65], "Zr90": [4.2, 5.97, 7.95], "Zn109": [4.65, 8.83, 7.12]}}]}